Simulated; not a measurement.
{"formula": "K2(OH)Br", "space_group": "P2_1/m", "property": "doping limits", "method": {"name": "r²SCAN supercells of the charged native defects, at one k-point, corrected for their size, and set against HSE06's band edges", "program": "VASP 6.6.1, with our DFT code for the band edges and the permittivity, and pydefect 0.10.1 for the correction", "known_error": "Where two crystals' limits differed by 0.75 eV or more, the one with the lower value had reached the higher measured carrier density in 26 of 26 p-type pairs, mostly against three oxides, and 36 of 47 n-type ones, and in wide gaps the limits can be too hopeful by 0.7 eV or more."}, "notes": ["The limits are from vacancies of K, O, H and Br; the vacancy of a whole OH ion; interstitial K, O, H and Br; the antisites O on K, O on H, Br on O, Br on K, Br on H, K on O, K on Br, H on O and O on Br. Net charges are in brackets, with any spin. With its electrons paired, each is taken at its usual charges, or, if it has none, at growing charges of both signs, up to one that is too great for it, and beyond 4 only as far as its ions' full charges lead. Unpaired electrons are tried where one of those states has a level for them. A listed state needn't be the defect's stable one anywhere in the gap, and at a high charge may include carriers that the host traps beside it. No molecular ion was calculated as an interstitial. The supercell has 50 atoms, and its images lie 10.0 Å apart. There, at one mean-value k-point, away from Γ, VASP relaxed 97 defect structures with PBEsol, and then, with r²SCAN, each defect's best at each charge that it held. A relaxation stops, often at its first step in the second functional, once it is predicted to gain under 4 meV more in the first or 8 meV in the second, and that gain is counted. One that runs out of steps may have up to 50 meV left. The size correction (after Kumagai and Oba) uses a static permittivity of 5.4 to 6.2 by axis.", "A limit is the Fermi level at which the first of these native defects costs nothing, and says nothing of whether a dopant dissolves or is shallow. The growth may be as rich in Br as the element is at 0 K, and isn't limited by the hot gas.", "The remaining notes are on the crystal's structure and ground state.", "The gap in r²SCAN is typically 20 to 30% too narrow, by our tests."], "caution": "Some of these results are doubtful; see the notes after them.", "values": {"host_band_gap_eV": 5.17, "p_type_limit_above_valence_band_eV": 1.57, "n_type_limit_below_conduction_band_eV": -0.25, "growth_for_these_limits": "the best for each doping", "are_only_lower_bounds": true}, "structure": {"cell": {"a": 6.71, "b": 4.248, "c": 8.47, "beta": 108.15}, "sites": [["K", "2e", 0.205, 0.25, 0.3818], ["K", "2e", 0.2098, 0.25, 0.966], ["O", "2e", 0.8135, 0.25, 0.8281], ["H", "2e", 0.6622, 0.25, 0.7887], ["Br", "2e", 0.6784, 0.25, 0.3]], "relaxed_in": "r²SCAN", "starting_structure": "a calculated one from the Materials Project"}, "ground_state": {"method": "r²SCAN", "program": "our DFT code", "energy_above_hull_meV_per_atom": 3, "magnetic_order": "none"}, "notes_on_the_results": {"notes": ["Aligned by the mean electrostatic potential, HSE06's valence-band top lies 0.74 eV below r²SCAN's, and its conduction-band bottom 0.17 eV above r²SCAN's, whose gap is 4.26 eV with the supercell's settings. The chemical potentials are bounded by the crystal's competing phases, calculated in our DFT code with r²SCAN at 0 K, and by H₂ and O₂ at 1000 K and 1 bar, with free energies from CODATA and the NIST-JANAF tables. Any lower form of its own formula is ignored. These energies put the crystal 3 meV per atom above its competing phases of other formulas, which is within the functional's error, so it is taken as level with them, which narrows the chemical potentials' range or fixes them.", "p-type limit: 1.57 eV, counted from the valence-band top into the gap. With the Fermi level there, the Br vacancy (+) costs nothing. This is with chemical potentials, counted from the elements at 0 K, of −2.03 eV for K, −1.10 eV for O, −1.19 eV for H and −1.95 eV for Br, in equilibrium with O₂ gas at 1000 K and 1 bar, solid KBr from the Materials Project, solid KOH from the Materials Project and solid KOH·H₂O from the Materials Project.", "In that growth, with the Fermi level at the valence-band top, the formation energies, in the order in which the donors would pin it, are −1.57 eV for the Br vacancy (+), −1.46 eV for the OH vacancy (+), −1.27 eV for interstitial H (+), −1.90 eV for K on Br (2+), −0.57 eV for interstitial K (+), −0.43 eV for the O vacancy (2+), 0.48 eV for K on O (3+), 0.65 eV for O on H (+, spin 1), 0.86 eV for H on O (+), 1.76 eV for K on O (2+, spin 1/2), 2.51 eV for Br on H (2+), 1.33 eV for Br on O (+), 1.37 eV for K on Br (+, spin 1/2), 2.88 eV for Br on K (2+), 1.76 eV for the O vacancy (+, spin 1/2), 1.78 eV for interstitial Br (+), 2.27 eV for Br on H (+, spin 1/2), 2.33 eV for K on O (+), 2.82 eV for O on K (+) and 3.16 eV for Br on K (+, spin 1/2). Where a defect costs more at a greater charge, by these energies it never takes that charge with the Fermi level in the gap. Around the Br vacancy (+), its 2 nearest H (at first 3.04 Å away) move about 0.1 Å outwards, and its 7 nearest K (at first 3.33 to 3.51 Å away) move by 0.1 to 0.3 Å outwards.", "n-type limit: −0.25 eV, counted from the conduction-band bottom into the gap, and so inside the band. Only with the Fermi level there would O on Br (−) cost nothing. In a gap this wide, the error in that edge leaves it open whether n-type doping is hindered. This is with chemical potentials, counted from the elements at 0 K, of 0.00 eV for K, −3.61 eV for O, −0.71 eV for H and −3.98 eV for Br, in equilibrium with H₂ gas at 1000 K and 1 bar, elemental K, solid KBr from the Materials Project and solid KOH from the Materials Project.", "In that growth, with the Fermi level at the conduction-band bottom, the formation energies, in the order in which the acceptors would pin it, are 0.25 eV for O on Br (−), 0.28 eV for the H vacancy (−), 0.39 eV for the Br vacancy (−), 0.41 eV for the K vacancy (−), 0.95 eV for interstitial H (−), 2.01 eV for Br on K (2−), 2.31 eV for interstitial O (2−), 3.48 eV for Br on H (2−), 2.49 eV for interstitial Br (−), 2.90 eV for O on H (−), 2.97 eV for interstitial O (−, spin 1/2), 3.67 eV for Br on H (−, spin 1/2), 4.75 eV for O on K (−) and 5.07 eV for Br on K (−, spin 1/2). For a lower form of interstitial Br (−) and O on K (3−) there is only a rough estimate from PBEsol, by which each would pin the Fermi level later. O on Br (−) has 6 K at 2.67 to 2.89 Å and 1 H at 3.23 Å, where Br had 2 H at 3.04 Å and 7 K at 3.33 to 3.51 Å (of which 1 K is now 3.90 Å away and 1 H is now 3.28 Å away), and lies 0.4 Å off the site, and one K atom has moved 0.9 Å towards the defect's site.", "HSE06 often falls short in a gap this wide. DD-RSH-CAM, a hybrid whose exact exchange follows the crystal's screening in r²SCAN, puts the band edges 7.7 eV apart, by our DFT code and without spin–orbit coupling. In oxides that is often 0.5 eV or more too wide. With its edges in place of HSE06's, the same defects would give a p-type limit of 3.30 eV and an n-type limit of 0.57 eV. That can't be trusted across so large a difference, but the limits from HSE06 are probably too hopeful.", "O on K (3+), O on K (2+), O on H (3+), O on H (2+), Br on K (4+), Br on K (3+), Br on H (4+), Br on H (3+) and K on Br (4+) are left out, since each doesn't hold that charge here, and takes electrons from the valence band or from distant atoms. O on H (3−), O on H (2−), Br on K (4−), Br on K (3−), Br on H (4−), Br on H (3−), K on O (−), K on Br (2−) and K on Br (−) are left out, since each doesn't hold that charge here, and gives electrons to the conduction band or to distant atoms. K on Br (3+) is left out, since it gave no energy, so a limit may in truth lie deeper in the gap. Whether a defect holds a charge was tested only in PBEsol or r²SCAN, so a state that is left out might be held with the Fermi level between r²SCAN's band edge and HSE06's. The n-type limit lies beyond r²SCAN's own band edge, so such a state could pin the Fermi level sooner. One of the runs for each of O on K (+), O on H (3+) and Br on K (4+) gave no usable energy, so a cheaper form may have been missed."]}, "run_times": {"this_property": ["Our DFT code, r²SCAN single point (10 atoms, 36 k-points): 10 s on 4 vCPUs (Intel Xeon).", "Our DFT code, HSE06 single point with band energies (10 atoms, 30 k-points, bands at 3 k-points): 43 s on 16 vCPUs (Intel Xeon).", "Our DFT code, r²SCAN single point with band energies (10 atoms, 96 k-points, bands at 4 k-points): 13 s on 4 vCPUs (Intel Xeon).", "Our DFT code, r²SCAN DFPT Γ-point phonons, permittivity and Born charges with their ground state (10 atoms, 36 k-points, further k-points of its own for the field's response): 19 s on 16 vCPUs (AMD EPYC).", "pydefect, finite-size charge corrections, 127 runs: 1 to 4 s each on 4 vCPUs, summing to 4.6 min.", "Our DFT code, r²SCAN DFPT permittivity and Born charges with their ground state (10 atoms, 36 k-points, further k-points of its own for the field's response): 11 s on 16 vCPUs (AMD EPYC).", "Our DFT code, RPA@r²SCAN dielectric matrix at one q-point with its ground state (10 atoms, 2 k-points, 957 empty bands, 150 eV screening cutoff): 18 s on 16 vCPUs (Intel Xeon).", "Our DFT code, DD-RSH-CAM single point (10 atoms, 30 k-points): 19 s on 16 vCPUs (Intel Xeon).", "Our DFT code, DD-RSH-CAM's screened stand-in single point with band energies (10 atoms, 30 k-points, bands at 3 k-points): 32 s on 16 vCPUs (Intel Xeon).", "Its runs, timed or not, include those on the perfect crystal, and any on an element, but not those behind its hull of competing phases."]}}